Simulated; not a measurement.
{"formula": "Cs2Cu2CrTe4", "space_group": "C2/m", "property": "electric field gradients and quadrupole couplings", "method": {"name": "r²SCAN+rVV10", "program": "dft", "known_error": "In our tests on 74 crystals, none a known magnet or with a U, 83 quadrupole couplings lay typically 10% from the measured ones, but small ones can be far off, and in four salts with nearly degenerate d orbitals Fe's Mössbauer splittings were mostly 1.6 to 3 times too large."}, "notes": ["The gradients are for atoms at rest. Vzz is the tensor's principal value of largest size. A coupling is the size of eQVzz/h, for the isotope's tabulated quadrupole moment Q (Stone, IAEA, INDC(NDS)-0833, 2021). A site's number counts its element's sites in the structure's order.", "Spin–orbit coupling is left out, which can move the gradients at and beside Te. In our tests it moved some heavy elements' by next to nothing, and Bi's in Bi₂Se₃ by over half.", "The gradients are those of the magnetic state, whose order, uneven filling of the orbitals or slight distortion can give a site a gradient or an asymmetry that the structure's symmetry forbids. Where it makes a site's atoms differ, the largest is given. An NQR line leaves out the hyperfine field of that order, which would split it.", "The remaining notes are on the crystal's structure and ground state.", "r²SCAN+rVV10 can give a metal moments that are too large, or that the real one lacks, and can choose the wrong order."], "caution": "Some of these results are doubtful; see the notes after them.", "structure": {"cell": {"a": 15.635, "b": 4.11, "c": 8.76, "beta": 108.32}, "sites": [["Cs", "4i", 0.1315, 0, 0.5583], ["Cu", "4i", 0.3049, 0, 0.0125], ["Cr", "2a", 0, 0, 0], ["Te", "4i", 0.1858, 0, 0.164], ["Te", "4i", 0.4764, 0, 0.1965]], "relaxed_in": "r²SCAN+rVV10", "starting_structure": "a calculated one from the Alexandria database"}, "values": {"sites": {"Cs": {"Vzz_1e21_V_per_m2": -8.64, "asymmetry": 0.21, "isotope": "133Cs", "quadrupole_coupling_size_MHz": 0.717, "highest_NQR_line_MHz": 0.153}, "Cu": {"Vzz_1e21_V_per_m2": 2.65, "asymmetry": 0.9, "Vzz_axis": "at 23° to its shortest bond (to Te)", "isotope": "63Cu", "quadrupole_coupling_size_MHz": 14.1, "highest_NQR_line_MHz": 7.94}, "Cr": {"Vzz_1e21_V_per_m2": 1.2, "asymmetry": 0.39, "isotope": "53Cr", "quadrupole_coupling_size_MHz": 4.34, "highest_NQR_line_MHz": 2.22}, "Te1": {"Vzz_1e21_V_per_m2": -18.5, "asymmetry": 0.05}, "Te2": {"Vzz_1e21_V_per_m2": -7.92, "asymmetry": 0.73}}}, "ground_state": {"method": "r²SCAN+rVV10", "program": "dft", "energy_above_hull_meV_per_atom": 9, "magnetic_order": "ferromagnetic", "kind_of_order_is_decided_in_this_method": false}, "notes_on_the_results": {"notes": ["By Löwdin's projections, Cu's d orbitals hold 9.77 electrons, and dxy + dx²−y² − (dxz + dyz)/2 − dz² is +0.06, with z along the axis of Vzz. These counts move charge from anions to cations, so they compare only between sites with like neighbours, and to about 0.03 electron. A positive imbalance makes Vzz more positive, but uneven p orbitals, which aren't counted, often outweigh it.", "At Cs, Cr, Te1 and Te2, a coarser mesh of k-points may change the gradient by up to a quarter, or by 0.04 × 10²¹ V/m² where it is small.", "Where the asymmetry is near 1, Vzz's sign and axis say little.", "The remaining notes are on the crystal's structure and ground state.", "The magnetic order is undecided, since the lowest states are too close to rank with confidence."]}, "run_times": {"this_property": ["r²SCAN+rVV10 single point with electric field gradients, 2 runs (9 atoms, spin-polarised): 2.3 min (864 k-points) and 7.8 min (1,470 k-points) on 16 vCPUs (Intel Xeon).", "r²SCAN+rVV10 single point (9 atoms, 432 k-points, spin-polarised): 1.9 min on 16 vCPUs (Intel Xeon).", "Together these used 3.2 vCPU-hours."]}}